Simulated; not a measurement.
{"formula": "Pt3Te4", "space_group": "R-3m", "property": "Seebeck coefficient against doping and temperature", "of": {"carriers": "electrons"}, "method": {"name": "Boltzmann equation at a constant relaxation time, on r²SCAN's bands with spin–orbit coupling and without rVV10", "program": "The DFT code and BoltzTraP2 26.3.1", "known_error": "In our tests on six undoped semimetals at 300 K, it had the wrong sign in four, and missed the measured coefficients by 9 to 177 μV/K. In later tests with the DFT code on ScAs and WSi₂, whose bands overlap by over 1 eV, it had the right signs, and missed their small coefficients by up to 7 μV/K. Our only test on a doped crystal whose bands overlap by over 0.1 eV in r²SCAN was Cu₃SbSe₄, which is really a semiconductor, and there it missed measured coefficients by up to 340 μV/K."}, "notes": ["Each mass is that of one parabolic band with as many electrons and the same conductivity or Seebeck coefficient. Those are of the electrons alone, and count the undoped crystal's own among them. The Seebeck mass is null where no such band was found.", "The values without an axis are for grains of all orientations side by side.", "While one sign of carrier conducts, the coefficient depends on how the relaxation time changes with energy, and not on its length. The second set of values has scattering in proportion to the density of states, which in doped crystals missed measurements by more, nearly always falling short, and sometimes had the wrong sign. Among undoped semimetals it had the measured sign in CoSi, NbP, NbAs, TaAs and ScAs, but on r²SCAN's bands not in Fe₂VAl.", "Doping only moves the Fermi level in the static crystal's bands, which is crude at 10²¹ per cm³. Phonon drag and polarons are left out, and whether the crystal can be so doped or so heated isn't calculated."], "caution": "Some of these results are doubtful; see the notes after them.", "structure": {"cell": {"a": 3.996, "c": 35.965}, "sites": [["Pt", "3a", 0, 0, 0], ["Pt", "6c", 0, 0, 0.1464], ["Te", "6c", 0, 0, 0.2949], ["Te", "6c", 0, 0, 0.4459]], "relaxed_in": "r²SCAN+rVV10", "starting_structure": "a measured one from the Crystallography Open Database"}, "values": {"seebeck_coefficient_microvolt_per_K": null}, "ground_state": {"method": "r²SCAN+rVV10", "program": "dft", "energy_above_hull_meV_per_atom": 0, "magnetic_order": "none"}, "notes_on_the_results": {"notes": ["The interpolation misses further points by about 14 meV, which is more than our check allows. So the figures are only a guide, and aren't counted as this crystal's values.", "The undoped crystal's own electrons and holes change the coefficient by 10 μV/K or more up to 10²¹ per cm³ at 300 K, up to 10²¹ at 600 K and up to 10²¹ at 900 K, and the second set's often at heavier doping and lower temperature too. Those values, of which some even have their sign reversed, hang on the overlap, and on giving electrons and holes the same relaxation time. r²SCAN can close a real gap.", "The bands have an overlap of 2.52 eV, against an overlap of 2.53 eV without spin–orbit coupling. A narrow gap or an overlap can change much with the method, and these results with it.", "Within 0.3 eV of their bottom, the conduction bands have minima at a point near k = (0.34, 0.31, 0.45) (6 valleys) and at a point near k = (0.14, 0.43, 1.07) (6 valleys, 0.28 eV higher). Here k is in the reciprocal axes of the conventional cell. Valleys with a barrier of under 15 meV between them count as one.", "BoltzTraP2 interpolated the bands from 799 k-points that symmetry leaves distinct, and misses further points in and around the overlap by about 14 meV.", "If the real crystal has a gap, even HSE06 may leave it too narrow or closed, since the structure was relaxed without one, which can move the bonds that set it.", "The undoped values hang on the overlap, and the coefficient above all on the assumption that electrons and holes have the same relaxation time.", "No doping that was calculated gives the coefficient the carriers' own sign, so they have no power factor."]}, "run_times": {"this_property": ["r²SCAN single point, 2 runs (7 atoms): 5 s (64 k-points) and 12 s (675 k-points) on 4 vCPUs (AMD EPYC).", "r²SCAN single point with band energies (7 atoms, 338 k-points, bands at 140 k-points): 18 s on 4 vCPUs (AMD EPYC).", "r²SCAN+SOC single point with band energies, 4 runs (7 atoms, 392 k-points): from 16 s (bands at 42 k-points) to 35 s (bands at 264 k-points) on 16 vCPUs (AMD EPYC), summing to 1.8 min.", "BoltzTraP2, band interpolation and Boltzmann transport (7 atoms, 14 bands, 799 irreducible k-points): 47 s on 4 vCPUs (Intel Xeon).", "BoltzTraP2, band interpolation and search for valleys (7 atoms, 14 bands, 799 irreducible k-points): 37 s on 4 vCPUs (Intel Xeon).", "Together these used 37 vCPU-minutes."]}}